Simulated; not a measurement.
{"formula": "Ba2S3", "space_group": "I4_1md", "property": "large polarons", "method": {"name": "r²SCAN+rVV10, by Fröhlich's model and Feynman's solution of it, from the band masses, the Born charges and the vibrations at Γ, with the response to a field in r²SCAN", "program": "dft", "known_error": "In our tests on six simple semiconductors and halides, the electrons' coupling lay within 20% of the value that follows from measurements in five (listed by Devreese, arXiv:cond-mat/0004497) and was half of it in CuCl (whose measured phonon we took from memory), and holes, edges of d or f bands and compounds of Pb, Bi or Po weren't tested."}, "notes": ["Masses are in electron masses, at the polar phonons' energy from each band edge, and α is the Fröhlich coupling. The model leaves out short-range forces, which can trap a carrier whatever its α.", "Here k is in the reciprocal vectors of the cell that is given.", "The remaining notes are on the crystal's structure and ground state.", "The gap in r²SCAN+rVV10 is typically 20 to 30% too narrow, by our tests."], "structure": {"cell": {"a": 5.949, "c": 16.089}, "sites": [["Ba", "4a", 0, 0, 0], ["Ba", "4a", 0, 0, 0.4003], ["S", "4a", 0, 0, 0.1978], ["S", "8b", 0, 0.3227, 0.8376]], "relaxed_in": "r²SCAN+rVV10", "starting_structure": "a calculated one from the Materials Project"}, "values": {"electron_frohlich_coupling": 3.1, "electron_polaron_binding_meV": 81, "electron_polaron_mass_m_e": null, "hole_frohlich_coupling": 3.85, "hole_polaron_binding_meV": 103, "hole_polaron_mass_m_e": null, "mean_longitudinal_polar_phonon_meV": 24}, "ground_state": {"method": "r²SCAN+rVV10", "program": "dft", "energy_above_hull_meV_per_atom": 39, "magnetic_order": "none"}, "notes_on_the_results": {"notes": ["ε∞ is 4.90 and ε₀ is 12.8, and 1/ε∞ − 1/ε₀, as a mean over directions, is 0.125. The longitudinal polar modes that screen most lie between 10 and 32 meV. One mean stands for them only roughly.", "Electrons, at a point near k = (0.5, 0, 0): the conductivity mass is 0.72, and α uses ⟨√m⟩² = 1.1. Summed over the polar modes, α is 3.10, and with a mean phonon of 25 meV the length √(ħ/2mω) is 11.8 Å. The polaron is bound by 80.8 meV, and its mass is 2.1. With the band's anisotropy, the coupling adds to the polaron's mass, to first order, as α = 4.89 would in a round band. By direction and band, the masses run from about 0.27 to 8.0 or more, so one mass stands for them only roughly. The band is no ellipsoid, and by a rough estimate its warping could change the polaron's mass by over a fifth. So the polaron's mass counts as no value. Another valley at a point near k = (0.5, 0.48, 0.5), 0.06 eV further from the gap, is left out.", "Holes, at a point near k = (0.53, 0, 0): the conductivity mass is 1.3, and α uses ⟨√m⟩² = 1.7. Summed over the polar modes, α is 3.85, and with a mean phonon of 25 meV the length √(ħ/2mω) is 9.3 Å. The polaron is bound by 103 meV, and its mass is 5.1. With the band's anisotropy, the coupling adds to the polaron's mass, to first order, as α = 5.40 would in a round band. By direction and band, the masses run from about 0.69 to 45 or more, so one mass stands for them only roughly. The band is no ellipsoid, and by a rough estimate its warping could change the polaron's mass by over a fifth. So the polaron's mass counts as no value.", "Each band within 0.12 eV of an edge is calculated out to 0.4 Å⁻¹ from it, and interpolated smoothly between the calculated directions. The conductivity mass is from the carriers' mean squared speed in those bands, by Boltzmann's weights. Their kT is set to two fifths of the phonons' energy, so that a parabolic band's current would be carried at that energy.", "For the coupling and the range of masses, a band is taken as a parabola in each direction, which understates α and the polaron's mass where it flattens further out. Where it doesn't reach the phonons' energy, the parabola is fitted where it comes nearest to that, and is rough. In the coupling, a split-off band counts by its Boltzmann factor at 300 K, or is left out if it's over 0.04 eV away and flat in some direction. A polaron's mass is the conductivity mass times the factor that Feynman's whole solution gives for the ellipsoid that best fits its band."]}, "run_times": {"this_property": ["r²SCAN+rVV10 finite-difference Γ-point phonons with their ground state (10 atoms, 75 k-points): 43 s on 16 vCPUs (AMD EPYC).", "r²SCAN DFPT permittivity and Born charges with their ground state (10 atoms, 75 k-points, further k-points of its own for the field's response): 19 s on 16 vCPUs (AMD EPYC).", "r²SCAN+rVV10 single point with band energies, 2 runs (10 atoms, 32 k-points, bands at 98 k-points): 11 to 13 s each on 16 vCPUs (AMD EPYC).", "r²SCAN+rVV10 single point with band energies, 6 runs (10 atoms, 32 k-points): from 7 s (bands at 1 k-point) to 2.9 min (bands at 338 k-points) on 4 vCPUs, summing to 4.0 min.", "Together these used 39 vCPU-minutes."]}}